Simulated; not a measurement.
{"formula": "Y4ScRh5", "space_group": "P4/mmm", "property": "optical response and colour of a metal", "method": {"name": "r²SCAN", "program": "dft", "known_error": "In our tests on 21 metals, its reflectance near 633 nm missed the measured one by 4 percentage points in the median, but by 19 to 28 in copper, TiN and AuAl₂, and in an earlier test by 38 in VN."}, "notes": ["The spectrum is that of independent particles, without local fields or spin–orbit coupling. The free electrons' damping isn't calculated, but taken as 0.1 eV. The transitions between bands are smeared by 0.1 eV, and their lifetimes, which would smooth peaks and dips, are left out.", "A reflectance is a flat surface's at normal incidence, and the colour is that of its mirror reflection in daylight. They and ε are means over polarisations. The film is free-standing and has that mean ε, and the sunlight is AM1.5G. The sphere is far smaller than the wavelength, and a value for a range is a mean over photon energy. The dip is the lowest clear local minimum from 390 to 750 nm, and its place is only rough.", "The lowest plasmon is taken as the first energy at which ε₁ rises through zero with an ε₂ under 2, or under 5 if that zero is sharp. The strongest peak of energy loss can lie far higher. Over 8 eV ε₁ often grazes zero, so the plasmon can be many eV wide, and another zero could have counted. Its energy hasn't been tested against measurement."], "values": {"unscreened_plasma_energy_of_free_electrons_eV": 4.59, "polarisation_of_plasmon_and_onset": "none, as they are those of the mean ε", "lowest_plasmon_eV": 10.82, "interband_onset_eV": null, "reflectance_percent": {"450 nm": 30, "550 nm": 44, "633 nm": 54, "650 nm": 57}, "permittivity_at_633_nm": {"ε1": -4.7, "ε2": 9.3}, "dip_in_reflectance": {"wavelength_nm": 460, "reflectance_percent": 30}, "interband_ε2": {"0.5 eV": 77, "0.75 eV": 42, "1 eV": 33, "1.25 eV": 20, "1.5 eV": 14, "2 eV": 8.9, "3 eV": 8.3, "5 eV": 9.7}, "plasmonic_quality_−ε1/ε2_at_633_nm": 0.5, "colour_CIELAB": {"L*": 72, "a*": 4, "b*": 17, "C*": 17}, "sunlight_absorbed_by_an_opaque_piece_percent": 40, "daylight_through_a_10_nm_film_percent": 46, "width_of_hyperbolic_range_eV": 0.0, "absorption_of_a_small_sphere_in_water_um2_per_um3": {"400 to 700 nm": 23, "700 to 1350 nm": 6.1}, "mean_interband_ε2_from_800_to_2500_nm": 33}, "structure": {"cell": {"a": 3.359, "c": 17.05}, "sites": [["Y", "2g", 0, 0, 0.194], ["Y", "2g", 0, 0, 0.3979], ["Sc", "1a", 0, 0, 0], ["Rh", "1d", 0.5, 0.5, 0.5], ["Rh", "2h", 0.5, 0.5, 0.0897], ["Rh", "2h", 0.5, 0.5, 0.2955]], "relaxed_in": "r²SCAN", "starting_structure": "a calculated one from the Alexandria database"}, "ground_state": {"method": "r²SCAN", "program": "dft", "energy_above_hull_meV_per_atom": 18, "magnetic_order": "none"}, "notes_on_the_results": {"notes": ["The free electrons' plasma energy is 4.59 eV (4.5 across c and 4.7 along c). The mean ε₁ first rises through zero at 2.44 eV, but with an ε₂ of 6.9 that is too damped to count as a plasmon. The lowest zero that is sharp, or has little loss, is the plasmon at 10.82 eV.", "Up to 8 eV, the mean ε₂ of the transitions between bands has a local peak of 14 at 4.1 eV. It is already over 1 at 0.3 eV, the lowest energy that is looked at, so no onset is given. A clear window, in which it stays under 1 just above the plasmon, is looked for only where the plasmon lies under 5 eV.", "Between 0.5 and 5 eV, a small sphere of it in water absorbs with its most prominent peak at 2.40 eV, where its cross-section for each volume is 30 μm² per μm³ and ε is −0.54 + 7.2i. By 5 eV that cross-section has risen further, to 54. The sphere's plasmon needs ε₁ near −3.5 and a small ε₂.", "From 4.38 eV to 4.56 eV, ε₁ is negative for one polarisation and positive for another. But to count as hyperbolic it has to be larger in size than ε₂ in both, and no such range is 0.05 eV wide. Within that stretch it comes nearest at 4.45 eV, where ε is 1.1 + 13i across c and −1.2 + 13i along c."]}, "run_times": {"this_property": ["r²SCAN single point with independent-particle optics (10 atoms, 324 k-points, 162-point k-mesh for the optics, 177 bands, k·p interpolation between the k-points): 2.5 min on 4 vCPUs (AMD EPYC)."]}}